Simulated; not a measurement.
{"formula": "K7BaY2B15O30", "space_group": "R32", "property": "spin–orbit splittings at the band edges", "method": {"name": "r²SCAN with spin–orbit coupling", "program": "dft", "known_error": "In our tests on 11 semiconductors with no atom heavier than tellurium, r²SCAN's split-off energies were typically 5% under the measured ones (in Carrier and Wei, arXiv:cond-mat/0403409), while its gaps are usually too narrow, and its spin splittings have had only one test against measurement (Sakano et al., arXiv:1205.3005)."}, "notes": ["The bands, and so the gap, were made self-consistent with spin–orbit coupling, with no atom moved.", "Coordinates of k are in the reciprocal axes of the conventional cell.", "The remaining notes are on the crystal's structure and ground state.", "The gap in r²SCAN is typically 20 to 30% too narrow, by our tests."], "structure": {"cell": {"a": 13.005, "c": 15.849}, "sites": [["K", "3a", 0, 0, 0], ["K", "9d", 0.4888, 0, 0], ["K", "9e", 0.4656, 0, 0.5], ["Ba", "3b", 0, 0, 0.5], ["Y", "6c", 0, 0, 0.2685], ["B", "9d", 0.7484, 0, 0], ["B", "18f", 0.0795, 0.544, 0.2874], ["B", "18f", 0.1006, 0.8711, 0.1297], ["O", "18f", 0.005, 0.8167, 0.0756], ["O", "18f", 0.0082, 0.4746, 0.2203], ["O", "18f", 0.0364, 0.5974, 0.3406], ["O", "18f", 0.0367, 0.1455, 0.6314], ["O", "18f", 0.0639, 0.1671, 0.1955]], "relaxed_in": "r²SCAN", "starting_structure": "a measured one from the Crystallography Open Database"}, "values": {"r²SCAN_gap_without_the_coupling_eV": 5.02, "r²SCAN_gap_with_the_coupling_eV": 5.02, "valence_top_at": "zone-boundary point k = (0.5, 0, 0.5)", "conduction_bottom_at": "Γ", "valence_spin_splitting_meV": 0, "valence_spin_splitting_coefficient_α_eV_Å": "under 0.05", "conduction_spin_splitting_meV": 0, "conduction_spin_splitting_coefficient_α_eV_Å": "under 0.05"}, "ground_state": {"method": "r²SCAN", "program": "dft", "energy_above_hull_meV_per_atom": 4, "magnetic_order": "none"}, "notes_on_the_results": {"notes": ["Without the coupling, neither edge is a threefold level that lies clear of the other bands, so no split-off energy is given.", "Spins at the valence edge: the band's two branches lie within 1 meV of each other. Near the zone-boundary point k = (0.5, 0, 0.5) they have no splitting that is linear in k, or one with a coefficient under 0.05 eV Å. The fit gives about 0.038, which is too small to be resolved here.", "Spins at the conduction edge: the band's two branches lie within 1 meV of each other. Near Γ they have no splitting that is linear in k, or one with a coefficient under 0.05 eV Å."]}, "run_times": {"this_property": ["r²SCAN+SOC single point with band energies (55 atoms, 3×3×3 k-mesh, with a search for the band edges over many further k-points): 3.1 min on 16 vCPUs (AMD EPYC)."]}}